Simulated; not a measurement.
{"formula": "CdNp4O12", "space_group": "P-1", "property": "magnetic ground state among collinear orders", "method": {"name": "r²SCAN", "program": "dft", "known_error": "On compounds of Ce, Yb and the actinides in our tests, it told rightly whether a magnet has a net moment or is an antiferromagnet in 29 of 41, and gave moments to 30 of 43 that have no magnetic order."}, "notes": ["The moments are spins alone, and a site's is that within a sphere whose radius is about 0.4 of its atom's shortest bond.", "A label such as Np2 counts that element's sites, in the structure's order.", "The values with spin–orbit coupling rest on a further run, with no atom moved and the spins started along c. All the others leave it out. A small change in an actinide's spin doesn't show that the coupling matters little.", "A partly filled 5f shell has several states in r²SCAN, and a calculation can end in one that is up to 0.1 eV per atom above the lowest, with another gap and another ranking of the magnetic orders. An order of the 5f electrons can distort a crystal far more here than it really does: in our tests it strained a cubic one by 3.5%.", "The moments on neptunium are the spins alone, without the orbital moment, which opposes the spin and is usually as large or larger. The real moments on neptunium, and their order, may be quite different, or they may vanish.", "r²SCAN puts the filled 5f levels of neptunium too high and the empty ones too low, so the real gap may be much wider than r²SCAN's, as it was by 1.5 to 2 eV in our tests of three dioxides.", "With spin–orbit coupling a gap in r²SCAN is usually too narrow, so it needn't be nearer the real one than the gap without."], "caution": "Some of these results are doubtful; see the notes after them.", "structure": {"cell": {"a": 7.031, "b": 7.087, "c": 7.141, "alpha": 109.73, "beta": 108.53, "gamma": 108.59}, "sites": [["Cd", "1a", 0, 0, 0], ["Np", "1b", 0, 0, 0.5], ["Np", "1c", 0, 0.5, 0], ["Np", "1d", 0.5, 0, 0], ["Np", "1h", 0.5, 0.5, 0.5], ["O", "2i", 0.0017, 0.6848, 0.2631], ["O", "2i", 0.1814, 0.3808, 0.1749], ["O", "2i", 0.2168, 0.0122, 0.8248], ["O", "2i", 0.252, 0.1761, 0.4783], ["O", "2i", 0.3186, 0.81, 0.0812], ["O", "2i", 0.4238, 0.6883, 0.6894]], "relaxed_in": "r²SCAN", "starting_structure": "a calculated one from the Alexandria database"}, "values": {"magnetic_order": "ferrimagnetic", "kind_of_order_is_decided_in_this_method": true, "net_moment_μB_per_formula_unit": 4.0, "magnetisation_T": 0.17, "site_moments_μB": {"Np2": 0.96, "Np4": 1.61, "Np1": 1.63, "Np3": -0.92, "O1": -0.05, "O6": -0.07, "O4": -0.08, "O2": -0.05, "O3": 0.03}, "with_spin_orbit": {"sizes_of_spin_moments_μB": {"Np": {"from": 0.85, "to": 1.51}}, "net_spin_moment_μB_per_formula_unit": 3.75}, "without_it_on_the_same_k_points": {"sizes_of_spin_moments_μB": {"Np": {"from": 0.92, "to": 1.63}}, "net_spin_moment_μB_per_formula_unit": 4.0}, "list_of_orders_from_another_structure_or_filling": [{"order": "the ground state's order (spins opposed in half of the Np–Np pairs at 4.09 Å, half at 4.12 Å and half at 4.14 Å)", "energy_meV_per_magnetic_atom": -9.6}, {"order": "parallel spins", "energy_meV_per_magnetic_atom": 0}, {"order": "spins opposed in all of the Np–Np pairs at 4.09 Å, none at 4.12 Å and none at 4.14 Å", "energy_meV_per_magnetic_atom": 2.1}, {"order": "spins opposed in all of the Np–Np pairs at 4.09 Å, all at 4.12 Å and none at 4.14 Å", "energy_meV_per_magnetic_atom": 9.1}, {"order": "spins opposed in all of the Np–Np pairs at 4.09 Å, all at 4.12 Å and all at 4.14 Å", "energy_meV_per_magnetic_atom": 72}]}, "ground_state": {"method": "r²SCAN", "program": "dft", "energy_above_hull_meV_per_atom": 48}, "notes_on_the_results": {"notes": ["By their coarse meshes of k-points, the list's energies can be several meV off.", "The runs in the list of orders had another structure, spin state or filling of the orbitals than the ground state, so their energies don't measure the coupling of its spins.", "The crystal's relaxation began in space group Immm with 17 atoms in the primitive cell, and didn't keep that symmetry.", "Spins are opposed in all of the Np3–Np4 pairs at 4.09 Å and in none of the Np1–Np4 pairs at 4.12 Å. The pairs that O bridges at over 140° are Np–O–Np at 4.09 to 4.14 Å (143 to 155°), half opposed.", "This is the lowest state found from 20 collinear starts. The list's distances and energies, per Np, are from rougher runs with fewer k-points, on one structure from earlier in the search, far from the final one. With the two compared states relaxed and with the full k-points, this state lies 4.9 meV per Np below parallel spins. The list leaves out further states, from +17.3 up.", "Parallel spins gain 243 meV per Np by a distortion that changes the crystal's symmetry, to which an opposed order led, and the comparison allows for that. Much of that gain may come from another filling of the f orbitals, and not from the atoms' moves."]}}